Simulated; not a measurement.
{"formula": "IrPt5", "space_group": "Cmmm", "property": "Mössbauer parameters", "of": {"nucleus": "193Ir"}, "method": {"name": "r²SCAN", "program": "dft", "known_error": "These runs use's own PAW data, which differ from the ground state's."}, "notes": ["Spin–orbit coupling is left out, which can move the gradients at and beside Ir and Pt. In our tests it moved some heavy elements' by next to nothing, and Bi's in Bi₂Se₃ by over half."], "structure": {"cell": {"a": 3.919, "b": 11.806, "c": 3.917}, "sites": [["Ir", "2a", 0, 0, 0], ["Pt", "2c", 0.5, 0, 0.5], ["Pt", "4i", 0, 0.3344, 0], ["Pt", "4j", 0, 0.1638, 0.5]], "relaxed_in": "r²SCAN", "starting_structure": "a guess, made by putting other elements into a known structure and scaling its cell"}, "values": {"sites": {"Ir": {"isomer_shift_mm_per_s": -0.71, "quadrupole_splitting_mm_per_s": 0.23, "Vzz_1e21_V_per_m2": 1.37, "asymmetry": 0.71, "Vzz_axis": "along b"}}}, "ground_state": {"method": "r²SCAN", "program": "dft", "energy_above_hull_meV_per_atom": 55, "magnetic_order": "none"}, "notes_on_the_results": {"notes": ["The parameters are for atoms at rest. Velocities are for the γ ray of 73 keV. The splitting has the sign of eQVzz, for the ground level's tabulated quadrupole moment Q of +751 mb (Stone, IAEA, INDC(NDS)-0833, 2021).", "At Ir, a coarser mesh of k-points changes the quadrupole splitting by 0.02 mm/s.", "By Löwdin's projections in the DFT code, Ir's d orbitals hold 7.91 electrons, and dxy + dx²−y² − (dxz + dyz)/2 − dz² is +0.03, with z along the axis of Vzz. These counts move charge from anions to cations, so they compare only between sites with like neighbours, and to about 0.03 electron. A positive imbalance makes Vzz more positive, but uneven p orbitals, which aren't counted, often outweigh it.", "The isomer shift is against Ir metal, from the density at the nucleus by a straight line that is fitted to the measured shifts of 7 sites. So few sites make the known error itself unsure, and five of them are complex ions, which we calculated in salts of our own choice."]}, "run_times": {"this_property": ["r²SCAN single point with electric field gradients (6 atoms, 4,200 k-points): 81 s on 4 vCPUs (Intel Xeon).", "r²SCAN single point with electric field gradients on a coarser k-mesh as a check (6 atoms, 2,112 k-points): 56 s on 4 vCPUs (Intel Xeon).", "r²SCAN single point (6 atoms, 972 k-points): 24 s on 4 vCPUs (AMD EPYC).", "Together these used 11 vCPU-minutes."]}}